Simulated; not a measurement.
{"material": "amorphous SiO₂/largely crystalline HfO₂ with an oxide layer of 50% Ge and 50% Li, at 3.6×10¹⁴ cations/cm²", "family": "thinner and thicker dipole layers between amorphous silica and largely crystalline hafnia", "design": {"dopant": "Li", "codopant": "Ge", "share": 50, "cations": 4}, "added_cations_1e14_per_cm2": {"Ge": 1.81, "Li": 1.81}, "method": "Learned potentials made this structure. NEP89 quenched the two films, and PET-MAD relaxed them, and then, with every mass set to 25 u, melted the middle of the stack at 5000 K, held it at 3200 K for 4.5 ps, cooled it to 1400 K in 9 ps and then to 100 K, and relaxed it. r²SCAN at 500 eV (PAW, Γ point, dipole correction) then relaxed it for up to 12 steps, towards 0.12 eV/Å. Atoms tagged 0 stayed where the potentials put them, and those tagged 2 moved as one body. The undoped stacks' and crystalline oxides' values were calculated beforehand in the DFT code, with the same PAW files. A threshold shift is the vacuum step of a blank, which is the same stack with a layer of HfO₂, less this stack's. The blank's layer has as many cations as this one. What HSE06 adds to the blank is taken from a blank with eight. No cell was tested for whether bonds still join the silica to the hafnia.", "check_against_measurements": "At this dose the method failed its check. With La, Al and Y, mean shifts from the blank were 0.165 V off, where predicting no shift gives 0.166, though the three came out in the measured order. From the stack with no layer, which wasn't the check's zero, they were 0.05 V off. The measured values were interpolated or scaled from other doses, and the other elements and quantities are unchecked at this one. No measured shift was compared for Ge. No measured shift was compared for Li.", "limits": "There is no silicon channel, gate metal or fixed charge, and the layer was put at the interface by hand. The potentials have no explicit long-range electrostatics. PET-MAD's energies favour large dipoles more than r²SCAN's do, so it probably exaggerates differences between layers. The slab's free faces can set its gap. The melt's height is fixed by an assumed volume for each oxide, which the added thickness mostly repeats.", "note": "This is one small glass. Its step scatters from glass to glass by 0.6 to 1.2 V, depending on the layer, so only the mean of many is a prediction. A state's shares are as the DFT code divides it among the atoms, and another division would give other shares.", "zero_of_the_shifts": "The blank only adds HfO₂ to HfO₂, which should shift nothing, yet its vacuum step lies 0.21 ± 0.05 V from that of the stack with no layer, for an unknown cause. So the zero of these shifts is unsure by about that much, and those from the blank were mostly more negative than the measured ones.", "threshold_shift_of_all_cells_V": {"mean": -0.476, "standard_error": 0.076, "cells": 126, "mean_from_the_stack_with_no_layer": -0.257}, "r2SCAN": {"vacuum_step_hafnia_less_silica_eV": -1.552, "slab_gap_eV": 4.234, "highest_filled_state_shares": {"Si": 0.03, "O": 0.94, "Hf": 0.0, "Ge": 0.0, "Li": 0.03}, "lowest_empty_state_shares": {"Si": 0.0, "O": 0.4, "Hf": 0.59, "Ge": 0.01, "Li": 0.0}, "threshold_shift_V": 0.399, "largest_force_left_eV_per_angstrom": 0.077, "dopants": {"Ge": {"effective_coordination_number": 3.98, "oxygen_bond_angstrom": 1.748, "share_of_its_oxygens_on_Si": 0.29, "share_of_its_oxygens_on_Hf": 0.57}, "Li": {"effective_coordination_number": 2.81, "oxygen_bond_angstrom": 1.933, "share_of_its_oxygens_on_Si": 1.0, "share_of_its_oxygens_on_Hf": 0.4}}, "Si_O_Si_bridges": 42, "oxygens_on_one_Si": 12, "O_O_bonds": 0}, "structure_from_the_learned_potentials": {"cell_angstrom": [10.5, 10.5, 28.0], "elements": "Si O O O O Si O Si O O O O O O O O Si O O O O Si Si O Si Si Si Si O O O O O O O O O Si O O O Si Si O O O Si O Si Si Si Si O O Si O O O O O O O Si Si O O Si Si O Si O O Hf O O O Hf O O Hf O Hf Hf Hf O O O Hf Hf Hf O O O O O O O O O O O Hf O Hf Hf O O O Hf Hf O Hf O Hf O O O O O Hf Hf O O O O O Hf O O O O Hf Hf O Hf O O O O O O O Hf Hf Ge O O Li Ge O O O Li", "tags": "111110011001101000000000011101110111111111001001100110110110101100000001212111111121211212121212122122221121111111212222212221112212211122221222111111111", "positions_angstrom": [[3.353, 1.21, 11.414], [4.703, 8.789, 13.47], [2.645, 0.546, 12.708], [3.978, 10.466, 10.599], [4.544, 2.297, 11.503], [8.188, 0.898, 7.08], [1.486, 5.811, 5.431], [4.424, 3.906, 11.771], [6.358, 6.892, 11.883], [5.612, 6.841, 7.427], [10.018, 4.666, 8.69], [6.035, 4.291, 12.066], [10.335, 9.111, 15.236], [2.063, 1.444, 8.051], [8.966, 9.295, 10.567], [3.98, 1.221, 6.102], [5.26, 0.381, 6.673], [0.76, 6.857, 7.746], [5.217, 0.581, 8.273], [10.128, 4.132, 6.184], [8.543, 2.496, 7.406], [6.962, 6.324, 8.226], [1.515, 7.2, 6.34], [6.756, 0.891, 6.268], [4.861, 9.972, 9.381], [1.572, 6.662, 11.37], [0.605, 2.274, 11.049], [1.083, 0.367, 13.192], [9.312, 0.175, 6.105], [4.656, 3.987, 14.299], [1.15, 5.857, 12.734], [0.372, 7.634, 10.924], [3.102, 7.544, 6.554], [2.875, 7.52, 11.949], [4.359, 5.175, 10.702], [3.749, 2.375, 16.235], [6.298, 9.43, 10.055], [1.424, 4.262, 12.88], [2.167, 1.986, 10.627], [10.429, 1.78, 9.636], [6.66, 5.529, 9.591], [4.652, 5.405, 15.096], [1.259, 4.335, 6.144], [4.125, 8.691, 8.688], [1.679, 5.756, 10.004], [7.865, 5.227, 7.36], [2.407, 1.551, 6.42], [0.341, 9.519, 12.646], [9.724, 7.703, 15.575], [0.943, 5.465, 8.567], [9.067, 4.085, 7.439], [7.819, 9.165, 9.411], [8.703, 6.68, 14.891], [0.387, 9.993, 7.97], [0.025, 9.185, 11.082], [1.234, 3.592, 14.339], [1.448, 0.438, 5.724], [0.184, 1.45, 12.376], [2.306, 8.613, 14.414], [7.754, 7.709, 8.658], [0.467, 3.763, 11.62], [8.077, 10.421, 8.425], [5.937, 5.614, 11.048], [3.335, 7.822, 13.502], [0.643, 8.482, 5.787], [5.111, 9.277, 6.348], [0.287, 9.986, 6.346], [4.492, 8.036, 7.232], [2.027, 2.975, 5.687], [0.948, 0.635, 8.971], [1.867, 4.512, 7.647], [2.956, 3.981, 12.451], [8.42, 9.682, 21.031], [8.745, 4.438, 16.841], [4.539, 9.675, 22.517], [5.636, 2.344, 18.172], [9.888, 0.737, 18.382], [5.569, 9.999, 18.211], [8.204, 0.846, 17.239], [2.128, 6.13, 17.304], [5.043, 1.051, 13.968], [4.442, 8.173, 18.425], [0.585, 0.921, 22.128], [1.734, 9.569, 16.123], [7.304, 0.933, 20.748], [6.412, 4.703, 17.797], [8.712, 6.144, 18.783], [5.836, 0.928, 22.141], [7.503, 6.137, 16.774], [3.177, 6.166, 21.037], [3.255, 9.727, 18.985], [1.73, 9.668, 22.555], [6.16, 5.945, 15.26], [4.539, 6.17, 22.519], [3.6, 6.132, 18.869], [1.731, 6.166, 22.556], [6.592, 9.604, 15.414], [6.984, 6.182, 22.569], [1.734, 2.667, 22.555], [3.899, 10.157, 16.094], [4.589, 4.426, 20.554], [0.587, 7.919, 22.132], [4.585, 0.923, 20.556], [0.586, 4.419, 22.131], [10.084, 4.351, 18.333], [2.03, 0.838, 17.241], [4.542, 2.678, 22.51], [1.199, 0.737, 14.792], [7.409, 2.824, 17.347], [10.031, 7.77, 18.521], [3.726, 6.42, 14.254], [3.98, 0.942, 18.044], [2.918, 7.97, 17.068], [1.582, 2.498, 16.042], [9.832, 0.933, 20.544], [10.476, 2.335, 17.307], [9.836, 7.927, 20.548], [4.589, 7.918, 20.559], [9.789, 9.682, 22.502], [5.836, 4.428, 22.143], [8.422, 6.182, 21.037], [3.264, 2.72, 18.919], [7.307, 7.93, 20.751], [6.985, 2.68, 22.563], [6.982, 9.68, 22.56], [8.673, 7.987, 16.914], [4.589, 4.192, 18.411], [8.626, 9.536, 18.96], [2.058, 0.918, 20.74], [9.79, 6.177, 22.51], [8.757, 2.764, 18.977], [8.42, 2.683, 21.032], [3.175, 9.669, 21.038], [0.423, 9.51, 17.879], [7.225, 9.524, 17.293], [0.814, 6.169, 18.84], [9.834, 4.43, 20.548], [2.063, 7.917, 20.747], [7.307, 4.435, 20.753], [2.059, 4.418, 20.742], [1.366, 4.27, 17.152], [9.792, 2.678, 22.504], [5.838, 7.926, 22.146], [3.175, 2.67, 21.033], [5.052, 2.449, 15.015], [3.922, 5.155, 16.565], [6.681, 2.599, 15.545], [5.788, 8.585, 11.822], [5.023, 9.975, 14.765], [1.102, 10.11, 10.255], [6.223, 7.578, 17.631], [0.406, 6.983, 16.496], [7.222, 6.462, 13.587]]}, "structure_after_r2SCAN": {"cell_angstrom": [10.5, 10.5, 28.0], "elements": "Si O O O O Si O Si O O O O O O O O Si O O O O Si Si O Si Si Si Si O O O O O O O O O Si O O O Si Si O O O Si O Si Si Si Si O O Si O O O O O O O Si Si O O Si Si O Si O O Hf O O O Hf O O Hf O Hf Hf Hf O O O Hf Hf Hf O O O O O O O O O O O Hf O Hf Hf O O O Hf Hf O Hf O Hf O O O O O Hf Hf O O O O O Hf O O O O Hf Hf O Hf O O O O O O O Hf Hf Ge O O Li Ge O O O Li", "tags": "111110011001101000000000011101110111111111001001100110110110101100000001212111111121211212121212122122221121111111212222212221112212211122221222111111111", "positions_angstrom": [[3.247, 1.201, 11.376], [4.548, 8.704, 13.366], [2.503, 0.547, 12.658], [3.94, 10.482, 10.574], [4.403, 2.32, 11.499], [8.188, 0.898, 7.08], [1.486, 5.811, 5.431], [4.292, 3.934, 11.702], [6.242, 6.884, 11.819], [5.612, 6.841, 7.427], [10.018, 4.666, 8.69], [5.884, 4.334, 12.072], [10.138, 8.909, 15.113], [2.063, 1.444, 8.051], [8.907, 9.305, 10.564], [3.98, 1.221, 6.102], [5.26, 0.381, 6.673], [0.76, 6.857, 7.746], [5.217, 0.581, 8.273], [10.128, 4.132, 6.184], [8.543, 2.496, 7.406], [6.962, 6.324, 8.226], [1.515, 7.2, 6.34], [6.756, 0.891, 6.268], [4.861, 9.972, 9.381], [1.429, 6.617, 11.341], [0.467, 2.255, 10.983], [0.936, 0.333, 13.098], [9.312, 0.175, 6.105], [4.389, 3.848, 14.154], [0.954, 5.835, 12.707], [0.255, 7.588, 10.836], [3.102, 7.544, 6.554], [2.739, 7.459, 11.866], [4.307, 5.135, 10.554], [3.547, 2.261, 16.144], [6.282, 9.435, 10.058], [1.272, 4.238, 12.806], [2.042, 1.952, 10.579], [10.348, 1.742, 9.56], [6.66, 5.51, 9.578], [4.42, 5.262, 14.964], [1.259, 4.335, 6.144], [4.125, 8.691, 8.688], [1.633, 5.703, 10.013], [7.865, 5.227, 7.36], [2.407, 1.551, 6.42], [0.249, 9.458, 12.586], [9.488, 7.514, 15.439], [0.943, 5.465, 8.567], [9.067, 4.085, 7.439], [7.791, 9.168, 9.396], [8.478, 6.485, 14.752], [0.387, 9.993, 7.97], [-0.035, 9.147, 11.021], [1.143, 3.496, 14.238], [1.448, 0.438, 5.724], [0.026, 1.397, 12.28], [2.155, 8.524, 14.316], [7.754, 7.709, 8.658], [0.304, 3.732, 11.564], [8.077, 10.421, 8.425], [5.847, 5.606, 10.979], [3.191, 7.745, 13.406], [0.643, 8.482, 5.787], [5.111, 9.277, 6.348], [0.287, 9.986, 6.346], [4.492, 8.036, 7.232], [2.027, 2.975, 5.687], [0.948, 0.635, 8.971], [1.867, 4.512, 7.647], [2.79, 4.083, 12.286], [8.155, 9.467, 20.89], [8.501, 4.231, 16.719], [4.274, 9.46, 22.376], [5.401, 2.141, 18.068], [9.624, 0.555, 18.252], [5.339, 9.783, 18.125], [7.954, 0.658, 17.112], [1.871, 5.953, 17.177], [4.847, 0.926, 13.866], [4.198, 7.968, 18.287], [0.321, 0.706, 21.986], [1.507, 9.411, 16.011], [7.04, 0.718, 20.606], [6.149, 4.508, 17.671], [8.453, 5.957, 18.64], [5.572, 0.713, 22.0], [7.265, 5.937, 16.642], [2.912, 5.951, 20.895], [3.004, 9.51, 18.849], [1.466, 9.453, 22.414], [5.942, 5.746, 15.135], [4.275, 5.955, 22.377], [3.336, 5.927, 18.733], [1.467, 5.951, 22.414], [6.4, 9.474, 15.3], [6.72, 5.967, 22.428], [1.47, 2.452, 22.413], [3.713, 10.016, 16.012], [4.325, 4.211, 20.412], [0.323, 7.704, 21.991], [4.321, 0.708, 20.414], [0.322, 4.204, 21.99], [9.838, 4.15, 18.199], [1.826, 0.667, 17.124], [4.278, 2.463, 22.369], [0.987, 0.627, 14.705], [7.15, 2.628, 17.226], [9.778, 7.577, 18.38], [3.56, 6.329, 14.13], [3.755, 0.735, 17.956], [2.663, 7.793, 16.933], [1.394, 2.346, 15.945], [9.568, 0.718, 20.403], [10.27, 2.147, 17.212], [9.572, 7.712, 20.407], [4.325, 7.703, 20.418], [9.525, 9.467, 22.361], [5.571, 4.213, 22.002], [8.158, 5.967, 20.895], [3.004, 2.52, 18.786], [7.043, 7.715, 20.61], [6.721, 2.465, 22.422], [6.717, 9.465, 22.419], [8.427, 7.805, 16.766], [4.323, 3.989, 18.253], [8.373, 9.327, 18.825], [1.794, 0.704, 20.598], [9.526, 5.962, 22.368], [8.509, 2.559, 18.84], [8.156, 2.468, 20.891], [2.911, 9.454, 20.897], [0.17, 9.334, 17.755], [6.979, 9.326, 17.181], [0.565, 5.986, 18.722], [9.569, 4.215, 20.406], [1.798, 7.702, 20.605], [7.042, 4.22, 20.611], [1.794, 4.203, 20.6], [1.123, 4.097, 17.036], [9.528, 2.463, 22.363], [5.574, 7.711, 22.004], [2.91, 2.455, 20.892], [4.82, 2.333, 14.889], [3.677, 5.015, 16.418], [6.446, 2.499, 15.413], [5.81, 8.6, 11.851], [4.831, 9.864, 14.678], [1.066, 10.078, 10.241], [5.976, 7.387, 17.48], [0.135, 6.769, 16.382], [7.05, 6.179, 13.464]]}, "run_times": ["melt and quench of 2 cells with the learned potential PET-MAD, 64 runs (153 atoms): 1,897 to 5,195 s each on 4 vCPUs (AMD EPYC, Intel Xeon).", "r²SCAN relaxation, 127 runs (153 atoms): 91 to 842 s each on 16 vCPUs (AMD EPYC, Intel Xeon).", "HSE06 single point, 4 runs (153 atoms): 380 to 517 s each on 16 vCPUs (AMD EPYC)."]}